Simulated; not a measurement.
{"material": "Pd(111) on OsO₂(101) (rutile structure)", "family": "metal films on metallic oxides", "design": {"metal": "Pd(111)", "substrate": "OsO2(101)"}, "interface": "Pd(111) on OsO₂(101) (rutile structure)", "metal_structure": "fcc", "model": "A clean film on a clean face, at 0 K. It is strained to a common cell with at least six of its atoms to a layer, and never to a smaller one or a multiple of that, even where the two lattices match, so it usually meets the face at many different sites. The work of adhesion is the work to part them, or twice the metal's surface energy if that is less. The contact angle follows from it by the Young–Dupré equation.", "method": "r²SCAN+rVV10 with PAW at 450 eV, in the DFT code. The learned potential PET-MAD searched for the face's reconstruction and the film's placing, and DFT relaxed the lowest that it found, with the ceramic's lower half held and the film's outer layers rigid. There is no dipole correction. Each material's crystal and surface energy, and an insulator's band edges, were calculated once beforehand, and aren't among this design's timed runs.", "check_against_measurements": {"summary": "No measurement of wetting was found for these crystals, so the values are unchecked. On insulating oxides and halides, the same method's changes were 0.73 J/m² off, against 0.84 for predicting none.", "properties": {}}, "known_limit": "There is no Hubbard U, and no spin unless the metal is a magnet, so the oxide's metal ions at the cut face may be poorly described.", "work_of_adhesion_J_per_m2": 2.19, "work_to_part_J_per_m2": 2.19, "work_to_part_before_sides_relax_J_per_m2": 2.63, "work_to_part_by_PET_MAD_J_per_m2": 1.71, "given_back_as_sides_relax_J_per_m2": {"film": 0.14, "ceramic": 0.31}, "contact_angle_degrees": 81, "metal_surface_energy_J_per_m2": 1.89, "ceramic_surface_energy_mean_of_both_faces_J_per_m2": 1.96, "first_layer_above_highest_ceramic_atom_angstrom": 1.81, "first_layer_to_nearest_ceramic_atom": {"Pd–O": {"least_angstrom": 2.04, "mean_angstrom": 2.39, "film_atoms": 11, "film_atoms_near_the_least": 7, "near_means_within_angstrom": 0.35}, "Pd–Os": {"least_angstrom": 2.56, "mean_angstrom": 2.82, "film_atoms": 11, "film_atoms_near_the_least": 7, "near_means_within_angstrom": 0.35}}, "in_the_top_angstrom_of_a_cell_of_the_bare_face": "2 O and 2 Os", "area_angstrom2": 73.2, "film_principal_strains": [0.0669, -0.0491], "angle_as_laid_between_film_shortest_in_plane_bond_and_face_shortest_repeat_degrees": 10.0, "k_mesh": [4, 3, 1], "crystals": ["OsO₂ is indexed in P42/mnm, with a = 4.453 Å, c = 3.190 Å, as DFT relaxed it. It started from the Crystallography Open Database's entry 9007542, which PET-MAD relaxed first."], "structure_relaxed_by_PET_MAD": {"cell_angstrom": [[-5.478, 4.453, 0.0], [-5.478, -8.906, 0.0], [0.0, 0.0, 28.722]], "elements": ["O", "O", "O", "O", "O", "O", "Os", "Os", "Os", "Os", "Os", "Os", "O", "O", "O", "O", "O", "O", "O", "O", "O", "O", "O", "O", "Os", "Os", "Os", "Os", "Os", "Os", "O", "O", "O", "O", "O", "O", "O", "O", "O", "O", "O", "O", "Os", "Os", "Os", "Os", "Os", "Os", "O", "O", "O", "O", "O", "O", "O", "O", "O", "O", "O", "O", "Os", "Os", "Os", "Os", "Os", "Os", "O", "O", "O", "O", "O", "O", "Pd", "Pd", "Pd", "Pd", "Pd", "Pd", "Pd", "Pd", "Pd", "Pd", "Pd", "Pd", "Pd", "Pd", "Pd", "Pd", "Pd", "Pd", "Pd", "Pd", "Pd", "Pd", "Pd", "Pd", "Pd", "Pd", "Pd", "Pd", "Pd", "Pd", "Pd", "Pd", "Pd", "Pd", "Pd", "Pd", "Pd", "Pd", "Pd", "Pd", "Pd", "Pd", "Pd", "Pd"], "positions_angstrom": [[-4.858, -5.778, 5.5], [-4.858, 3.128, 5.5], [-4.858, -1.325, 5.5], [-7.597, -0.902, 5.5], [-7.597, -5.355, 5.5], [-2.119, -0.902, 5.5], [-9.112, -4.556, 6.219], [-3.634, -0.103, 6.219], [-3.634, -4.556, 6.219], [-6.373, -2.124, 6.219], [-6.373, -6.577, 6.219], [-6.373, 2.33, 6.219], [-8.036, -3.11, 7.008], [-2.558, 1.344, 7.008], [-2.558, -3.11, 7.008], [-5.298, -8.023, 7.008], [-5.298, 0.883, 7.008], [-5.298, -3.57, 7.008], [-6.698, -1.38, 8.004], [-6.698, -5.833, 8.004], [-1.22, -1.38, 8.004], [-3.959, -5.3, 8.004], [-9.437, -5.3, 8.004], [-3.959, -0.847, 8.004], [-5.571, -4.443, 8.779], [-0.093, 0.011, 8.779], [-5.571, 0.011, 8.779], [-8.31, -2.237, 8.779], [-2.832, 2.216, 8.779], [-2.832, -2.237, 8.779], [-9.936, -3.08, 9.588], [-4.458, 1.373, 9.588], [-4.458, -3.08, 9.588], [-7.197, -3.599, 9.588], [-1.719, 0.854, 9.588], [-7.197, 0.854, 9.588], [-8.503, -1.386, 10.579], [-8.515, -5.832, 10.579], [-3.032, -1.377, 10.581], [-5.77, -0.846, 10.58], [-5.764, -5.308, 10.578], [-5.783, 3.616, 10.579], [-7.384, -4.466, 11.391], [-1.925, 0.012, 11.388], [-7.393, -0.0, 11.381], [-4.642, -6.688, 11.384], [-4.668, 2.236, 11.381], [-4.648, -2.219, 11.392], [-6.272, -3.054, 12.158], [-6.277, -7.496, 12.159], [-6.298, 1.414, 12.132], [-9.014, -3.652, 12.171], [-3.553, 0.843, 12.129], [-3.546, -3.637, 12.158], [-4.813, -5.835, 13.16], [-4.87, 3.074, 13.171], [-4.841, -1.362, 13.192], [-7.588, -0.858, 13.158], [-7.563, -5.324, 13.178], [-2.13, -0.818, 13.185], [-9.183, -4.493, 14.016], [-3.75, 0.042, 14.018], [-3.729, -4.457, 14.014], [-6.487, -2.239, 13.986], [-6.416, -6.691, 14.01], [-6.5, 2.257, 14.018], [-7.991, -3.146, 14.656], [-2.529, 1.378, 14.599], [-2.596, -3.062, 14.575], [-5.23, -8.027, 14.601], [-5.335, 0.883, 14.604], [-5.3, -3.596, 14.632], [-8.185, -1.404, 16.206], [-11.153, 2.155, 16.501], [-8.592, 1.291, 16.587], [-10.281, -3.487, 16.616], [-7.744, -4.339, 16.496], [-10.779, -0.828, 16.22], [-12.165, -5.626, 16.409], [-9.688, -6.164, 16.369], [-12.82, -2.78, 16.582], [-11.529, -8.421, 16.551], [-14.62, -4.921, 16.506], [-9.152, -0.255, 18.673], [-6.645, -1.019, 18.697], [-9.632, 2.577, 18.788], [-11.156, -2.191, 18.739], [-8.64, -2.987, 18.719], [-11.628, 0.591, 18.712], [-13.1, -4.305, 18.773], [-10.624, -5.077, 18.754], [-13.62, -1.369, 18.739], [-12.581, -7.113, 18.776], [-10.062, -7.872, 18.735], [-10.068, 1.094, 20.975], [-7.578, 0.285, 20.975], [-5.088, -0.525, 20.975], [-12.06, -0.93, 20.975], [-9.57, -1.74, 20.975], [-7.08, -2.549, 20.975], [-14.052, -2.954, 20.975], [-11.562, -3.764, 20.975], [-9.072, -4.573, 20.975], [-13.554, -5.788, 20.975], [-11.064, -6.598, 20.975], [-8.076, -1.335, 23.222], [-11.064, 2.309, 23.222], [-8.574, 1.499, 23.222], [-10.068, -3.359, 23.222], [-7.578, -4.168, 23.222], [-10.566, -0.525, 23.222], [-12.06, -5.383, 23.222], [-9.57, -6.193, 23.222], [-12.558, -2.549, 23.222], [-11.562, -8.217, 23.222], [-14.55, -4.573, 23.222]]}, "structure_relaxed_by_DFT": {"cell_angstrom": [[-5.478, 4.453, 0.0], [-5.478, -8.906, 0.0], [0.0, 0.0, 28.722]], "elements": ["O", "O", "O", "O", "O", "O", "Os", "Os", "Os", "Os", "Os", "Os", "O", "O", "O", "O", "O", "O", "O", "O", "O", "O", "O", "O", "Os", "Os", "Os", "Os", "Os", "Os", "O", "O", "O", "O", "O", "O", "O", "O", "O", "O", "O", "O", "Os", "Os", "Os", "Os", "Os", "Os", "O", "O", "O", "O", "O", "O", "O", "O", "O", "O", "O", "O", "Os", "Os", "Os", "Os", "Os", "Os", "O", "O", "O", "O", "O", "O", "Pd", "Pd", "Pd", "Pd", "Pd", "Pd", "Pd", "Pd", "Pd", "Pd", "Pd", "Pd", "Pd", "Pd", "Pd", "Pd", "Pd", "Pd", "Pd", "Pd", "Pd", "Pd", "Pd", "Pd", "Pd", "Pd", "Pd", "Pd", "Pd", "Pd", "Pd", "Pd", "Pd", "Pd", "Pd", "Pd", "Pd", "Pd", "Pd", "Pd", "Pd", "Pd", "Pd", "Pd"], "positions_angstrom": [[-4.858, -5.778, 5.5], [-4.858, 3.128, 5.5], [-4.858, -1.325, 5.5], [-7.597, -0.902, 5.5], [-7.597, -5.355, 5.5], [-2.119, -0.902, 5.5], [-9.112, -4.556, 6.219], [-3.634, -0.103, 6.219], [-3.634, -4.556, 6.219], [-6.373, -2.124, 6.219], [-6.373, -6.577, 6.219], [-6.373, 2.33, 6.219], [-8.036, -3.11, 7.008], [-2.558, 1.344, 7.008], [-2.558, -3.11, 7.008], [-5.298, -8.023, 7.008], [-5.298, 0.883, 7.008], [-5.298, -3.57, 7.008], [-6.698, -1.38, 8.004], [-6.698, -5.833, 8.004], [-1.22, -1.38, 8.004], [-3.959, -5.3, 8.004], [-9.437, -5.3, 8.004], [-3.959, -0.847, 8.004], [-5.571, -4.443, 8.779], [-0.093, 0.011, 8.779], [-5.571, 0.011, 8.779], [-8.31, -2.237, 8.779], [-2.832, 2.216, 8.779], [-2.832, -2.237, 8.779], [-9.936, -3.08, 9.588], [-4.458, 1.373, 9.588], [-4.458, -3.08, 9.588], [-7.197, -3.599, 9.588], [-1.719, 0.854, 9.588], [-7.197, 0.854, 9.588], [-8.531, -1.391, 10.585], [-8.534, -5.832, 10.585], [-3.052, -1.376, 10.583], [-5.793, -0.845, 10.584], [-5.786, -5.306, 10.585], [-5.801, 3.613, 10.583], [-7.416, -4.465, 11.395], [-1.956, 0.011, 11.386], [-7.43, -0.003, 11.382], [-4.677, -6.691, 11.386], [-4.695, 2.236, 11.381], [-4.682, -2.221, 11.392], [-6.317, -3.048, 12.153], [-6.315, -7.512, 12.156], [-6.332, 1.406, 12.124], [-9.055, -3.649, 12.172], [-3.586, 0.848, 12.128], [-3.591, -3.634, 12.149], [-4.904, -5.839, 13.163], [-4.932, 3.075, 13.172], [-4.918, -1.353, 13.176], [-7.671, -0.859, 13.158], [-7.625, -5.322, 13.182], [-2.201, -0.827, 13.171], [-9.253, -4.511, 14.034], [-3.824, 0.021, 14.014], [-3.812, -4.482, 14.029], [-6.562, -2.216, 13.993], [-6.489, -6.672, 14.019], [-6.579, 2.258, 14.001], [-8.061, -3.16, 14.642], [-2.582, 1.332, 14.589], [-2.642, -3.094, 14.561], [-5.292, -8.017, 14.615], [-5.394, 0.895, 14.583], [-5.365, -3.557, 14.603], [-8.198, -1.431, 16.198], [-11.168, 2.081, 16.496], [-8.624, 1.263, 16.555], [-10.3, -3.573, 16.6], [-7.766, -4.406, 16.476], [-10.813, -0.935, 16.235], [-12.201, -5.661, 16.422], [-9.725, -6.256, 16.384], [-12.852, -2.872, 16.572], [-11.581, -8.483, 16.509], [-14.661, -4.945, 16.517], [-9.172, -0.265, 18.638], [-6.657, -1.027, 18.662], [-9.647, 2.556, 18.755], [-11.173, -2.22, 18.712], [-8.643, -2.994, 18.679], [-11.648, 0.565, 18.679], [-13.12, -4.311, 18.764], [-10.638, -5.082, 18.74], [-13.637, -1.389, 18.712], [-12.6, -7.127, 18.747], [-10.089, -7.878, 18.696], [-10.062, 1.121, 20.926], [-7.572, 0.311, 20.926], [-5.082, -0.499, 20.926], [-12.054, -0.903, 20.926], [-9.564, -1.713, 20.926], [-7.074, -2.523, 20.926], [-14.046, -2.928, 20.926], [-11.556, -3.737, 20.926], [-9.066, -4.547, 20.926], [-13.548, -5.761, 20.926], [-11.058, -6.571, 20.926], [-8.07, -1.308, 23.172], [-11.058, 2.335, 23.172], [-8.568, 1.526, 23.172], [-10.062, -3.332, 23.172], [-7.572, -4.142, 23.172], [-10.56, -0.499, 23.172], [-12.054, -5.357, 23.172], [-9.564, -6.166, 23.172], [-12.552, -2.523, 23.172], [-11.556, -8.19, 23.172], [-14.544, -4.547, 23.172]]}, "run_times": ["search of a film's placings with PET-MAD (116 atoms): 87 s on 16 vCPUs (AMD EPYC).", "r²SCAN+rVV10 relaxation of a slab, 5 runs (44 to 116 atoms): 45 to 388 s each on 16 vCPUs (AMD EPYC, Intel Xeon)."]}